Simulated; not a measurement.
{"formula": "LiMnGe2O6", "space_group": "C2/c", "property": "relaxed structure and formation energy", "method": {"name": "r²SCAN+U (U = 1.7 eV on Mn)", "program": "dft", "known_error": "On oxides and halides with a U in our tests, it missed measured formation enthalpies by 0.03 eV per atom and volumes by 1% on average. Its competing phases and elements may have used any of our builds. Put on one zero, their energies agreed within 0.13 meV per atom in nine of ten, but about one magnetic run in fifty ended in another state."}, "notes": ["A learned potential took the relaxation's first steps, and DFT finished it. No distortion of lower symmetry was looked for, except any that an order of spins or orbitals brings, so the crystal may be unstable against one.", "The hull is built from a list of measured and predicted phases of these elements, in the same method. Most of those were relaxed by a learned potential and then loosely by DFT, which in a few left the potential's cell as it was.", "The energies of the metals with a U, and of O₂, F₂ and Cl₂, each have a shift that is fitted to measured formation enthalpies.", "A label such as O1 counts that element's sites, in the structure's order.", "The formation energy is relative to bcc Li, Mn's fitted energy, diamond Ge and O₂'s fitted energy.", "Our list of phases has no other structure of this formula, so none was compared.", "In our tests on oxides, the gap in r²SCAN with a U missed measured ones by 0.5 eV on average, and was about as often too wide as too narrow.", "r²SCAN+U can choose the wrong magnetic order, or give one to a crystal that really has none."], "caution": "Some of these results are doubtful; see the notes after them.", "structure": {"cell": {"a": 9.919, "b": 8.434, "c": 5.666, "beta": 108.06}, "sites": [["Li", "4e", 0, 0.2205, 0.25], ["Mn", "4e", 0, 0.5817, 0.25], ["Ge", "8f", 0.2062, 0.0916, 0.7392], ["O", "8f", 0.1084, 0.4071, 0.1678], ["O", "8f", 0.1335, 0.0261, 0.4273], ["O", "8f", 0.1417, 0.2822, 0.7141]], "relaxed_in": "r²SCAN+U (U = 1.7 eV on Mn)", "before_relaxation": {"source": "a calculated one from the Alexandria database", "space_group": "C2/c", "cell": {"a": 10.068, "b": 8.564, "c": 5.734, "beta": 108.21}, "sites": [["Li", "4e", 0, 0.22, 0.25], ["Mn", "4e", 0, 0.5842, 0.25], ["Ge", "8f", 0.207, 0.0909, 0.74], ["O", "8f", 0.1078, 0.4082, 0.1652], ["O", "8f", 0.1339, 0.0273, 0.4262], ["O", "8f", 0.1422, 0.2805, 0.7127]]}}, "values": {"formation_energy_eV_per_atom": -2.009, "energy_above_hull_meV_per_atom": 26, "band_gap_eV": 1.76, "gap_is_direct": false, "least_direct_gap_eV": 1.98, "density_g_per_cm3": 4.47, "volume_Å3_per_atom": 11.27, "magnetic_order": "antiferromagnetic", "kind_of_order_is_decided_in_this_method": true, "net_moment_μB_per_formula_unit": 0.0, "dimensions_of_bonding": 3, "is_polar": false, "nearest_neighbours_Å": {"Ge–O": 1.72, "Mn–O": 1.87, "Li–O": 2.04}, "neighbours": {"Li": "6 O (2 at 2.04, 2 at 2.15 and 2 at 2.62 Å)", "Mn": "6 O (2 at 1.87, 2 at 1.96 and 2 at 2.28 Å) [MnO₆ octahedron, uneven bonds, angles 83 to 104°]", "Ge": "4 O at 1.72 to 1.78 Å [GeO₄ tetrahedron, angles 101 to 114°]", "O1": "1 Ge at 1.75 Å, 2 Mn at 1.96 and 2.28 Å and 1 Li at 2.04 Å", "O2": "2 Ge at 1.77 and 1.78 Å (131° apart) and 1 Li at 2.15 Å", "O3": "1 Ge at 1.72 Å, 1 Mn at 1.87 Å (Ge–O–Mn 147°) and 1 Li at 2.62 Å"}, "shortest_distances_of_other_pairs_Å": {"Li–Mn": 3.05, "Li–Ge": 3.09, "Mn–Mn": 3.15, "Ge–Ge": 3.23, "Mn–Ge": 3.24}, "lowest_mixture_of_other_formulas": [{"formula": "LiMnGeO4", "space_group": "Imma", "share_of_atoms": 0.7, "formation_energy_eV_per_atom": -2.086, "structure_is_by_analogy": true}, {"formula": "GeO2", "space_group": "P4_2/mnm", "share_of_atoms": 0.3, "formation_energy_eV_per_atom": -1.917, "structure_is_from": "the Materials Project"}], "energy_above_that_mixture_meV_per_atom": 26}, "notes_on_the_results": {"notes": ["Through its 6 O, Li shares edges with 3 Mn and 2 Ge, and corners with 4 Ge. Through its 6 O, Mn shares edges with 3 Li and 2 Mn, and corners with 6 Ge. Through its 4 O, Ge shares an edge with 1 Li, and corners with 2 Li, 3 Mn and 2 Ge (Ge–O–Ge 131°).", "Occupations of the d shells' natural orbitals, out of 1 for each spin, with U = 1.7 eV on Mn: Mn, majority 1.00 × 2, 0.99, 0.98, 0.43 and minority 0.24, 0.13, 0.08 × 2, 0.06.", "The electrons with a U may settle in several states, and this is the lowest that a search found in this cell.", "The band gap is indirect, from a point near k = (1.02, 0, −0.26) to the zone-boundary point k = (0, 0, 0.5). The least direct gap lies at Γ. Here k is in the reciprocal axes of the conventional cell."]}, "run_times": {"relaxation_and_ground_state": ["The learned potential PET-OMat, first guess at the structure, which DFT may not use (20 atoms): 12 s on 4 vCPUs (Intel Xeon).", "r²SCAN+U single point, 9 runs (20 atoms, spin-polarised): from 17 s to 36 s (both of those: 45 k-points) on 4 vCPUs (Intel Xeon), summing to 3.8 min.", "r²SCAN+U single point, 10 runs (spin-polarised): from 8 s (40 atoms, 16 k-points, light settings) to 48 s (20 atoms, 175 k-points) on 16 vCPUs, summing to 2.5 min.", "r²SCAN+U search for the lowest filling of the orbitals, 2 runs (20 atoms, 12 k-points, spin-polarised, light settings): 19 to 37 s each on 4 vCPUs (Intel Xeon).", "r²SCAN+U relaxation (20 atoms, 45 k-points, spin-polarised, 6 steps): 17 s on 16 vCPUs (Intel Xeon).", "r²SCAN+U single point with band energies, 2 runs (20 atoms, 175 k-points, spin-polarised): 33 s (bands at 43 k-points) and 35 s (bands at 107 k-points) on 16 vCPUs (Intel Xeon).", "Together these used 82 vCPU-minutes."]}}